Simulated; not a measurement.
{"formula": "PbSe", "space_group": "Fm-3m", "property": "the elastic constants, and the bulk, shear and Young's moduli", "method": {"name": "small strains, starting from the crystal as relaxed in BLYP", "program": "our DFT code", "run_in": "BLYP", "as_run": ["Our DFT code strained the relaxed crystal, in BLYP."], "in_general": "The cell is strained slightly along each independent direction, its atoms are relaxed, and the elastic constants are read from the stresses, in the ground state's own method and magnetic order. The moduli are Hill's means for a dense polycrystal at 0 K. They say how a perfect crystal gives at first, and nothing of when it yields or breaks. Our DFT code, VASP or ABINIT gives the forces and stresses, and our own scripts fit the constants to them. Outside our DFT code they also relax the atoms, and they correct VASP's stress for its cutoff."}, "notes": ["Our DFT code strained the relaxed crystal, in BLYP."], "structure": {"cell": {"a": 6.358}, "sites": [["Pb", "4a", 0, 0, 0], ["Se", "4b", 0.5, 0.5, 0.5]], "relaxed_in": "BLYP", "starting_structure": "a measured one from the Crystallography Open Database"}, "values": {"bulk_modulus_in_GPa": 40, "shear_modulus_in_GPa": 25, "Young's_modulus_in_GPa": 62}, "notes_on_the_results": {"notes": ["Elastic constants in GPa (atoms relaxed under strains of about 1%): C₁₁ = 93.9, C₁₂ = 13.3, C₄₄ = 17.8.", "A polycrystal, by Hill's mean: bulk modulus 40.2 GPa, shear modulus 24.8 GPa, Young's modulus 61.7 GPa, Poisson's ratio 0.24."]}, "run_times": {"this_calculation": ["Our DFT code, BLYP relaxation in a fixed cell for the elastic constants, 2 runs (2 atoms, 9×9×9 k-mesh, 1 step): 3 to 4 s each on 4 vCPUs (Intel Xeon)."]}}